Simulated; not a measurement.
{"formula": "Bi2PdF8", "space_group": "C2/m", "property": "orbital make-up of the electronic states", "method": {"name": "r²SCAN+rVV10, with Löwdin's projections of the states", "program": "our DFT code", "known_error": "In our tests on 61 crystals, our DFT code and VASP agreed within 0.05 eV on a centre and 1 point on a share nine times in ten, but another choice of orbitals often changes a share by 10 to 60% of itself, and typically moves a centre by 0.1 eV, or by 0.3 for an early metal's d and 0.7 for a metal's p."}, "notes": ["Our DFT code projects the states on free atoms' orbitals, made orthogonal by Löwdin's method, and our own script averages over energy, so counts and shares are approximate.", "A shell's centre is the mean energy of the middle 80% of its filled states, over all its element's atoms, and its marks are the means around their 10% and 90% points. Its count includes its share of the bonds, so a formally empty shell has one too.", "What a shell has below the lowest energy that is counted, as in the 2s bands of N, O and F, is left out, so its count can be short.", "Energies are from the valence-band top, and states are counted down to −12 eV, or −17 for Bi 6s. A shell may have gaps between its marks, so its centre is a mean and needn't be a level. Weight in a distant band can pull a mark far out, and the centre too.", "The shares of the highest filled and the lowest empty state are means over any states that are degenerate with them. Those within 0.3 eV can differ, since a flatter band nearby can outweigh that state.", "The rest of the states lies in shells that aren't named, such as most elements' outer s, or in no orbital, as between the atoms. Most metals' empty p shells aren't projected on, so their neighbours' counts and shares take in part of that weight.", "These states are calculated without spin–orbit coupling, which would split Bi 6p.", "The remaining notes are on the crystal's structure and ground state.", "Without a U, the gap in r²SCAN+rVV10 of a compound with moments on an open d shell can be several times too narrow.", "r²SCAN+rVV10 can choose the wrong magnetic order, or give one to a crystal that really has none."], "structure": {"cell": {"a": 13.576, "b": 3.68, "c": 5.846, "beta": 103.52}, "sites": [["Bi", "4i", 0.3288, 0, 0.3103], ["Pd", "2a", 0, 0, 0], ["F", "4i", 0.0964, 0, 0.5054], ["F", "4i", 0.1616, 0, 0.9831], ["F", "4i", 0.2907, 0, 0.6677], ["F", "4i", 0.4874, 0, 0.2095]], "relaxed_in": "r²SCAN+rVV10", "starting_structure": "a calculated one from the Alexandria database"}, "values": {"filled_shells": {"Bi 6s": {"electrons_per_atom": 1.9, "centre_eV": -7.51, "lower_mark_eV": -9.6, "upper_mark_eV": -0.9}, "Bi 6p": {"electrons_per_atom": 1.0, "centre_eV": -4.57, "lower_mark_eV": -5.3, "upper_mark_eV": -2.7}, "Pd 4d": {"electrons_per_atom": 8.3, "centre_eV": -1.38, "lower_mark_eV": -4.6, "upper_mark_eV": -0.2}, "F 2p": {"electrons_per_atom": 5.6, "centre_eV": -3.25, "lower_mark_eV": -5.0, "upper_mark_eV": -1.5}}, "shares_within_0.3_eV_of_the_valence_band_top_percent": {"Pd 4d": 61, "F 2p": 32, "Bi 6s": 4, "Bi 6p": 1, "the rest": 2}, "shares_within_0.3_eV_of_the_conduction_band_bottom_percent": {"Pd 4d": 76, "F 2p": 19, "Bi 6p": 1, "the rest": 3}, "shares_of_the_highest_filled_state_percent": {"Pd 4d": 57, "F 2p": 38, "Bi 6s": 3, "the rest": 2}, "shares_of_the_lowest_empty_state_percent": {"Pd 4d": 78, "F 2p": 18, "Bi 6p": 1, "the rest": 3}}, "ground_state": {"method": "r²SCAN+rVV10", "program": "our DFT code", "energy_above_hull_meV_per_atom": 61, "magnetic_order": "antiferromagnetic"}, "run_times": {"this_property": ["Our DFT code, r²SCAN+rVV10 single point with density of states (22 atoms, 80 k-points, 810-point k-mesh for the density of states, spin-polarised): 91 s on 16 vCPUs (AMD EPYC)."]}}